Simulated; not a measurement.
{"property": "capture of carriers at a defect's level", "host": "bulk hexagonal BN", "formula": "BN", "space_group": "P6_3/mmc", "defect": "Si on a site of B", "symbol": "Si_B", "level": "(+1/0)", "series": ["Capture at the levels of Si_B in bulk hexagonal BN", "Capture at the (+1/0) level of Si_B in bulk hexagonal BN, alone and with a neighbouring defect", "Capture at the (+1/0) level of defects on a site of B in bulk hexagonal BN", "Capture at the (+1/0) level of Si on a cation's site, in several hosts"], "method": "Every value is calculated by DFT, and not measured, in our plane-wave PAW DFT code. Each is under its method's name: the screened hybrid HSE06; DD-r²SCAN, which is r²SCAN with a share of 1/ε∞ = 0.262 of unscreened exact exchange; the middle-range hybrid HISS; or plain r²SCAN, whose gap is too narrow. The cell has 168 sites, on the measured lattice (Wyckoff, Crystal Structures, volume 1, 1963), with one mean-value k-point and smooth cutoffs centred on 480 eV (HSE06 and HISS) and 510 eV (DD-r²SCAN and r²SCAN). Each charge's start came from a search of many sites, shapes and spins in r²SCAN and HSE06, on an earlier build. HSE06 relaxed those starts. To find two states that a downhill path joins, one charge's structure is then given the other charge and relaxed. Each method relaxed both states at those spins, and followed each along the line through the minima, with closed shells kept unpolarised. Lower electronic states were searched for at both minima's structures, and not at the other points. The points take a looser SCF tolerance than the default, which moved a test's energy by under 0.2 meV. Where the carrier leaves its orbital on the defect, the difference of the two curves is extended as a straight line. Levels have Kumagai and Oba's correction (Phys. Rev. B 89, 195205), and count from that method's own band edges. The ions beyond the cell are added, as a second vibration that a point charge displaces, to the relaxation energies, Huang–Rhys factors, light, barriers and cross-sections. Cross-sections follow Alkauskas, Yan and Van de Walle (Phys. Rev. B 90, 075202), on each method's anharmonic curves. All take HSE06's electron–phonon coupling with the bands within 26 meV of the edge, uncorrected for the cell's charge, and a point charge's Sommerfeld factor at HSE06's harmonic mean mass. That analysis is by our own code. There is no spin–orbit coupling, dispersion term, vibrational entropy or narrowing of the gap by vibrations.", "lab_check": {"result": "This kind missed most of the marks that were set before it was compared with measurements. Only its levels passed. The figures are HSE06's, mostly for Si, Ge and GaN, and no gate oxide or silicon nitride was checked.", "levels": "Passed in HSE06 and DD-r²SCAN, and missed in the other two. 55 of 57 were found, and missed by 0.13 eV on average (10% of the gap), and by up to 0.67. DD-r²SCAN's missed by 0.13, HISS's by 0.18 and r²SCAN's by 0.28. Differences within a host missed by 0.14 eV, which is 90% of their mean size, though those over 0.2 eV had the right sign in 93% of pairs. The only three in oxides (Ga₂O₃ and ZnO) were all about 0.4 eV too shallow (34 to 71% of their depth). HSE06's gaps of GaN and AlN are 8% too narrow, and the other hybrids' 5 to 16% too wide. Oxides' gaps may be further off.", "relaxation_energies": "Missed. 20 were too large by 0.17 eV on average (53% of the measured mean), as an offset and not a factor, and the other hybrids' were larger still. In GaN about 0.07 eV of that comes from how the measured ones are defined. Changes within a host were good to 28%, and those over 0.1 eV had the right sign in 96% of pairs. Ten phonon energies were 37% too low, largely as they leave out the ions beyond the cell.", "light": "Missed. All 16 energies were too low, by 0.45 eV on average (17%; DD-r²SCAN's missed by 12% and HISS's by 11%) and by up to 1.3 in ZnO, though changes over 0.2 eV within a host all had the right sign. Ten widths in GaN were within 11% on average, but their order was unreliable.", "cross_sections": "Missed badly. 30 of 44 got a value. The 16 that release under three times their relaxation energy were off by a median factor of 10, and by up to 10⁵. The other 14 were off by a median factor of about 6,000, and by up to 10¹⁰ or more, nearly all too low, as were all 7 at attractive centres.", "barriers": "Missed. The cross-sections' own had a value for only 11, which missed by 0.02 eV on average, or as much as their size. Of the 16 classical barriers on the curves, 8 were under 0.1 eV, and the rest were 0.12 to 2.3 eV. So a high barrier or a small cross-section here doesn't show that the real capture is slow."}, "known_error": "A random sample, of 69 levels of 25 defects, was repeated in HSE06 in a cell about twice as large, at one k-point. In gaps over 2 eV the levels moved by 0.3% of the gap on average, the relaxation energies by 1.5% of their mean and the barriers by 5% of theirs. In narrower gaps those were 1.3%, 7% and 27%, the last mostly in a few cases. Cross-sections typically moved under twofold, but at worst by over 10⁵ (in Ge). By the later, fuller set of those repeats, about one in nine distances between the minima, and one in seven Huang–Rhys factors, moved by 10% or more. Searching 26 crossings in all coordinates changed their barriers by about 20% of their mean, and lowered 5 by over 0.1 eV. In a small cell, VASP's HSE06 repeated 172 sums of the two relaxation energies to 0.3% of their mean in the wider gaps, and to 0.5% in the narrower. In one more it ended in another electronic state, and was 55% higher. A barrier that rests on an extended curve is rough. Searching 61 defects again, with three times the random moves, found a lower state at 7 of their 183 stable charges (4%).", "definitions": "Q is the mass-weighted distance along the straight line from the higher charge's minimum (x = 0) to the lower's (x = 1). A charge's relaxation energy is its energy at the other's structure above its own minimum. Its phonon energy is from the cell's curvature along Q about that minimum, and its Huang–Rhys factor counts the phonons in its relaxation. A barrier on the curves is the least classical energy at which the two states meet, with the carrier at its band's edge. Tunnelling or a crossing off the line can make a real activation energy far lower, and a repulsive centre's field adds to it. Marcus's is (released − λ)²/4λ, for the mean relaxation energy λ, where the two are within twofold. A capture is inverted if it releases more than the final charge's relaxation energy. Light's energies are vertical ones, between the level and that band's edge. They're given where they lie in the gap and both charges keep the carrier on the defect, and don't show that it glows. A width is at half height, for a Gaussian. It takes one vibration along the line for all those in the cell, and so is narrower than they would give wherever soft and stiff ones both take part. A cross-section is for direct capture by many phonons alone, into one final structure, and is the coefficient over √(3kT/m), with the density-of-states mass. It leaves out capture through excited or hydrogen-like states, other vibrations, Auger capture and light, so a real one can be far larger. The carrier is taken to be in its band, though many oxides trap holes by themselves. A host's atom between the sites, with an empty site beside it, has sometimes just swung aside by about 1 Å, with its bonds whole. A small v is a vacancy.", "notes_with_values_in_HSE06_unless_they_name_another_method": ["Some of these results are doubtful; see the notes after them."], "band_gap_eV": {"HSE06": 5.54, "DD-r²SCAN": 6.74, "HISS": 6.26, "r²SCAN": 4.79}, "level_above_valence_band_eV": {"HSE06": 3.51, "DD-r²SCAN": 4.03, "HISS": 3.99, "r²SCAN": 2.86}, "distance_between_the_minima_u½Å": {"HSE06": 5.59, "DD-r²SCAN": 5.76, "HISS": 5.81, "r²SCAN": 5.65}, "longest_move_of_an_atom_Å": {"HSE06": 0.82, "DD-r²SCAN": 0.84, "HISS": 0.83, "r²SCAN": 0.84}, "part_of_each_relaxation_energy_from_ions_beyond_the_cell_eV": 0.12, "states": [{"charge": 1, "net_spin_μB": 0, "structure_in_HSE06": "One Si lies 0.85 Å from a 3-fold site of B, with 4 N at 1.66 to 1.96 Å.", "relaxation_energy_eV": {"HSE06": 1.87, "DD-r²SCAN": 1.92, "HISS": 1.98, "r²SCAN": 1.79}, "phonon_energy_meV": {"HSE06": 43, "DD-r²SCAN": 43, "HISS": 43, "r²SCAN": 42}, "Huang_Rhys_factor": {"HSE06": 41.0, "DD-r²SCAN": 43.0, "HISS": 44.0, "r²SCAN": 40.0}}, {"charge": 0, "net_spin_μB": 1, "structure_in_HSE06": "One Si lies 0.55 Å from a 3-fold site of B, with 3 N at 1.69 Å.", "relaxation_is_a_rough_one_from_an_extended_curve_in": "DD-r²SCAN, HISS and r²SCAN", "relaxation_energy_eV": {"HSE06": 1.58, "DD-r²SCAN": 2.6, "HISS": 2.63, "r²SCAN": 2.21}, "phonon_energy_meV": {"HSE06": 26, "DD-r²SCAN": 26, "HISS": 26, "r²SCAN": 25}, "Huang_Rhys_factor": {"HSE06": 58.0, "DD-r²SCAN": 97.0, "HISS": 99.0, "r²SCAN": 83.0}}], "electron_capture": {"reaction": "Si_B(+1) + e⁻ → Si_B(0)", "centre": "attractive", "energy_released_eV": {"HSE06": 2.04, "DD-r²SCAN": 2.71, "HISS": 2.27, "r²SCAN": 1.92}, "barrier_rests_on_an_extended_curve_in": "HSE06, DD-r²SCAN, HISS and r²SCAN", "barrier_on_the_curves_eV": {"HSE06": 0.01, "DD-r²SCAN": "0.0 to 0.4, by where the extension begins", "HISS": 0.03, "r²SCAN": 0.02}, "Marcus's_barrier_eV": {"HSE06": 0.01, "DD-r²SCAN": 0.02, "HISS": 0.0, "r²SCAN": 0.0}, "emitted_light_eV": {"HSE06": 0.45}, "absorbed_light_that_frees_the_carrier_eV": {"HSE06": 3.9, "DD-r²SCAN": 4.63, "HISS": 4.25, "r²SCAN": 3.71}, "doubts_on_the_cross_section": "A value over 3.6e-14 cm² passes what s-wave scattering allows at 300 K, so it only shows that the capture is very fast.", "direct_multiphonon_cross_section_at_300_K_cm²": {"HSE06": 3.8e-13, "HISS": 2.3e-13, "r²SCAN": 2.9e-13}, "its_range_among_the_hybrids_in_decades": 0.2, "in_HSE06": {"coupling_eV_per_u½Å": 0.018, "coupling_taken_at": "Si_B(0)", "Sommerfeld_factor_at_300_K": 25.0, "coefficient_at_300_K_cm³_per_s": 4.1e-06, "cross_section_cm²": {"150 K": 8.2e-13, "450 K": 2.3e-13}, "its_activation_energy_near_300_K_eV": -0.03}}, "hole_capture": {"reaction": "Si_B(0) + h⁺ → Si_B(+1)", "centre": "neutral", "energy_released_eV": {"HSE06": 3.51, "DD-r²SCAN": 4.03, "HISS": 3.99, "r²SCAN": 2.86}, "barrier_on_the_curves_eV": {"HSE06": "not found, as the level stops moving", "DD-r²SCAN": "not found, as the level stops moving", "HISS": "not found, as the level stops moving"}, "Marcus's_barrier_eV": {"HSE06": 0.46, "DD-r²SCAN": 0.35, "HISS": 0.31, "r²SCAN": 0.09}, "emitted_light_eV": {"HSE06": 1.64, "DD-r²SCAN": 2.11, "HISS": 2.01, "r²SCAN": 1.08}, "its_width_at_0_K_eV": {"HSE06": 0.45, "DD-r²SCAN": 0.45, "HISS": 0.45, "r²SCAN": 0.44}, "absorbed_light_that_frees_the_carrier_eV": {"HSE06": 5.09}, "direct_multiphonon_cross_section_at_300_K_cm²": {"r²SCAN": 3.7e-19}, "in_HSE06": {"coupling_eV_per_u½Å": 0.026, "coupling_taken_at": "Si_B(0)", "Sommerfeld_factor_at_300_K": 1.0}}, "agreement_between_methods": {"the_level_lies": {"in the gap's upper half": "HSE06, DD-r²SCAN, HISS and r²SCAN"}, "the_electron's_capture_is": {"inverted": "HSE06 and DD-r²SCAN", "not inverted": "HISS and r²SCAN"}, "the_hole's_capture_is": {"inverted": "HSE06, DD-r²SCAN, HISS and r²SCAN"}, "range_of_λ_among_the_hybrids_as_percent_of_its_mean": 28}, "atoms_in_HSE06": {"orbital_that_takes_the_carrier": "By Löwdin's projections at x = 0.43 and one k-point, which can make like atoms differ, it has 54% on Si1 (mostly p) and 8% on N4 (mostly p), and 3% on the half of the atoms that is furthest from the defect.", "bonds_and_near_distances_that_change_most_Å_from_+1_to_0": ["N4–Si1 1.962 → 3.082", "B3–N4 1.531 → 1.449", "B2–N4 1.531 → 1.449", "B1–N4 1.531 → 1.449", "N1–Si1 1.663 → 1.688", "N3–Si1 1.663 → 1.688"], "columns": "atom | place at x = 0, in Å from the defect's middle | move to x = 1, in Å | moments at x = 0 and 1, in μB | Bader charges likewise", "nearest_atoms": ["Si1 | 0.00 0.00 0.00 | 0.00 0.01 -0.29 | 0.00 0.52 | 3.17 2.43", "N1 | -1.37 -0.79 -0.52 | 0.01 0.01 -0.38 | 0.00 0.07 | -2.33 -2.33", "N2 | 0.00 1.58 -0.51 | 0.00 0.00 -0.39 | 0.00 0.07 | -2.33 -2.33", "N3 | 1.37 -0.79 -0.51 | -0.01 0.01 -0.39 | 0.00 0.07 | -2.33 -2.33", "N4 | 0.00 -0.01 1.96 | 0.00 -0.01 0.82 | 0.00 0.07 | -2.33 -2.30", "B1 | 0.00 1.48 2.31 | 0.00 -0.05 0.35 | 0.00 0.02 | 2.28 2.29", "B2 | 1.29 -0.76 2.31 | -0.04 0.02 0.35 | 0.00 0.02 | 2.28 2.29", "B3 | -1.29 -0.76 2.31 | 0.04 0.02 0.36 | 0.00 0.02 | 2.28 2.29", "B4 | 2.51 1.44 2.44 | -0.01 -0.01 0.12 | 0.00 0.00 | 2.29 2.29", "B5 | -2.52 1.44 2.44 | 0.01 -0.01 0.12 | 0.00 0.00 | 2.29 2.29"]}, "curves_in_HSE06": {"columns": "x | Q in u½Å | the cell's energy in eV above its own minimum, of Si_B(+1) | of Si_B(0). Brackets mark a point that the curve leaves out, as one charge's electrons are changing their state there or before it, and a dash one that wasn't obtained.", "points": ["-0.43 | -2.39 | 2.682 | (3.819)", "-0.35 | -1.94 | 1.467 | (2.673)", "-0.25 | -1.42 | 0.637 | (1.929)", "-0.18 | -1.03 | 0.291 | (1.646)", "0.00 | 0.00 | 0.000 | (1.465)", "0.14 | 0.80 | 0.095 | (1.470)", "0.29 | 1.60 | 0.303 | 1.246", "0.43 | 2.40 | 0.562 | 0.844", "0.57 | 3.20 | 0.841 | 0.474", "0.71 | 3.99 | 1.132 | 0.207", "0.86 | 4.79 | 1.433 | 0.051", "1.00 | 5.59 | 1.749 | 0.000", "1.24 | 6.92 | 2.329 | 0.134", "1.50 | 8.40 | 3.123 | 0.604", "1.76 | 9.84 | 4.140 | 1.419", "2.01 | 11.26 | 5.485 | 2.627"]}, "host_crystal": {"primitive_cell_Å": ["2.5040 0.0000 0.0000", "-1.2520 2.1685 0.0000", "0.0000 0.0000 6.6610"], "supercell_matrix": [[-2, 3, -1], [-2, 3, 1], [5, 3, -1]], "nearest_image_Å": 12.8, "means_over_directions_in_r²SCAN": {"optical_permittivity": 3.82, "static_permittivity": 5.16, "mean_longitudinal_optical_phonon_meV": 189}, "masses_of_one_band_and_valley_in_HSE06": {"electron": {"density_of_states": 1.2, "harmonic_mean": 0.63}, "hole": {"density_of_states": 2.4, "harmonic_mean": 1.3}}}, "notes_on_the_results": {"notes_with_values_in_HSE06_unless_they_name_another_method": ["When the lowest Si_B(+1) was given an electron, it relaxed to a state 1.05 eV above the lowest Si_B(0).", "In HSE06, DD-r²SCAN and HISS the level stops moving along the line before it reaches the valence band. An excited state, which an extended curve may follow, or other motions could still take it there, so this doesn't show that holes are captured slowly.", "In HSE06 the relaxation energy of Si_B(0) is from a calculated point that the curves leave out, where the carrier has partly spread. The extended curve passes above it, at 2.26 eV, since the spreading lowers that point and the extension can overshoot, so the electron's barrier is rough.", "In HSE06, DD-r²SCAN, HISS and r²SCAN an atom moves by over 0.6 Å, so one straight vibration describes the change only roughly.", "In DD-r²SCAN the range of the electron's barrier includes an extension from a point at which two orbitals seem to mix, which tends to be too high.", "In DD-r²SCAN the carrier changes its orbital on the defect between the minima. The curves keep to one orbital, so barriers beyond that change are less sure."]}, "run_times": ["HSE06 relaxation and search for lower electronic states in our DFT code, 4 runs (168 atoms): 21 to 24 s each on one H100.", "HSE06 in our DFT code: both charges' relaxations, the points of both curves, and the searches for lower electronic states (168 atoms): 121 s on one H100.", "HSE06 relaxation of the perfect supercell, and band edges in the primitive cell, in our DFT code (168 atoms): 11 s on one H200.", "HSE06 electron–phonon couplings with the band edges in our DFT code (168 atoms): 89 s on one H100.", "DD-r²SCAN in our DFT code: both charges' relaxations, the points of both curves, and the searches for lower electronic states (168 atoms): 180 s on one H100.", "DD-r²SCAN relaxation of the perfect supercell, and band edges in the primitive cell, in our DFT code (168 atoms): 18 s on one H200.", "HISS in our DFT code: both charges' relaxations, the points of both curves, and the searches for lower electronic states (168 atoms): 170 s on one H100.", "HISS relaxation of the perfect supercell, and band edges in the primitive cell, in our DFT code (168 atoms): 29 s on one H100.", "r²SCAN in our DFT code: both charges' relaxations, the points of both curves, and the searches for lower electronic states (168 atoms): 485 s on 32 vCPUs (AMD EPYC 9755).", "r²SCAN relaxation of the perfect supercell, and band edges in the primitive cell, in our DFT code (168 atoms): 11 s on 32 vCPUs (AMD EPYC)."]}